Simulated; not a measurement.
{"formula": "Zr2SeS3", "space_group": "C2/m", "property": "point defect", "of": {"defect": "Yb on Zr's site", "site_is_one_of": [["Zr", "4i", 0.2457, 0, 0.1206], ["Zr", "4i", 0.2528, 0, 0.626]]}, "method": {"name": "r²SCAN+rVV10 supercell at one k-point, searched from several starting structures in PBEsol, corrected for its size, and set against HSE06's band edges", "program": "VASP 6.6.1, with our DFT code for the band edges and the permittivity, and pydefect 0.10.1 for the correction", "known_error": "Levels of a 4f shell weren't checked against measurement, but in r²SCAN Eu's lay 1.1 and 2.9 eV nearer the valence band, in two crystals, than an empirical model of spectra puts them; formation energies were 0.5 eV off for Schottky and Frenkel pairs, nearly all in halides, and a like calculation of neutral oxygen vacancies was 0.8 eV off."}, "notes": ["Charges from +2 to −2 were calculated, in a supercell of 48 atoms whose images lie 9.8 Å apart. There, at one mean-value k-point, away from Γ, VASP relaxed 17 defect structures with PBEsol, and then, with r²SCAN+rVV10, the best at each charge that the defect held. A relaxation stops, often at its first step in the second functional, once it is predicted to gain under 4 meV more in the first or 8 meV in the second, and that gain is counted. One that runs out of steps may have up to 50 meV left. The size correction (after Kumagai and Oba) uses a static permittivity of 5 to 46 by axis.", "Each charge's spin was chosen at a k-point that splits degenerate levels, and in PBEsol unless another came close there, so a higher one may be the true one. Only the nearest neighbours are listed, so longer bonds may be left out."], "caution": "Some of these results are doubtful; see the notes after them.", "structure": {"cell": {"a": 16.075, "b": 3.707, "c": 12.832, "beta": 130.54}, "sites": [["Zr", "4i", 0.2457, 0, 0.1206], ["Zr", "4i", 0.2528, 0, 0.626], ["Se", "4i", 0.1209, 0, 0.6865], ["S", "4i", 0.1314, 0, 0.1949], ["S", "4i", 0.3677, 0, 0.0549], ["S", "4i", 0.3662, 0, 0.5518]], "relaxed_in": "r²SCAN+rVV10", "starting_structure": "a calculated one from the Alexandria database"}, "values": {"stable_charges": null, "transition_levels": null, "formation_energy_with_fermi_level_at_valence_band_top_eV": null, "formation_energy_with_fermi_level_in_mid_gap_eV": null}, "ground_state": {"method": "r²SCAN+rVV10", "program": "our DFT code", "energy_above_hull_meV_per_atom": 10, "magnetic_order": "none"}, "notes_on_the_results": {"notes": ["The band edges are HSE06's, by our DFT code, 1.3 eV apart. Aligned by the mean electrostatic potential, HSE06's valence-band top lies 0.24 eV below r²SCAN+rVV10's, and its conduction-band bottom 0.18 eV above r²SCAN+rVV10's, whose gap is 0.92 eV with the supercell's settings. Unless it is said below, a deep level stays put while those edges move, so its depth changes by that edge's shift.", "The defect's levels aren't settled, since at a charge of +2 and 0 a run didn't finish or didn't settle.", "The study goes on without counting those runs of the defect, so none of the numbers below is settled. As the Fermi level rises through the gap, the defect's charge goes from 0 to −1, then −2. (0/−1) lies 0.05 eV above the valence-band top and 1.29 eV below the conduction-band bottom. (−1/−2) lies 1.32 eV above the valence-band top and 0.02 eV below the conduction-band bottom.", "At a charge of −2, it has 4 S at 2.66 to 2.71 Å and 2 Se at 2.82 Å, where Zr had 4 S at 2.55 to 2.59 Å and 2 Se at 2.69 Å. At a charge of −1, with one unpaired electron and 70% of the atoms' spin on one Yb, it has 4 S at 2.64 to 2.69 Å and 2 Se at 2.78 Å, where Zr had 4 S at 2.55 to 2.59 Å and 2 Se at 2.69 Å. At a charge of 0, it has 4 S at 2.64 to 2.68 Å and 2 Se at 2.76 Å, where Zr had 4 S at 2.55 to 2.59 Å and 2 Se at 2.69 Å.", "Formation energy, not settled: 1.05 eV with the Fermi level in mid-gap (1.67 eV at the valence-band top and 0.36 eV at the conduction-band bottom), under the conditions of growth that favour the defect most, with chemical potentials, counted from the elements at 0 K, of −4.60 eV for Yb and −4.17 eV for Zr, in equilibrium with solid ZrS₂ from the Materials Project, solid ZrSe₂ from the Materials Project, solid ZrSe₂S from OQMD and solid Yb₅Zr₃S₁₂ (structure by analogy). These energies put the crystal 10 meV per atom above its competing phases of other formulas, which is within the functional's error, so it is taken as level with them, which narrows the chemical potentials' range or fixes them.", "At a charge of +2, 0 and −2 at least one starting structure didn't settle, or rearranged the whole cell, and is left out. It didn't settle on every site, so a lower one may have been missed. Where Yb has a partly filled d or f shell, its levels are less sure, since r²SCAN misplaces such a shell. The spin isn't settled, since with two unpaired electrons the charge of 0 lies only about 0.10 eV higher than with none. Spin–orbit coupling is left out, though it is strong in the f shell of Yb. That near the conduction-band bottom, and at so high a charge, (−1/−2) may not lie in the gap at all, given the error of the correction for the cell's size.", "The remaining notes are on the crystal's structure and ground state.", "At its size, the gap in r²SCAN+rVV10 is typically 20 to 40% too narrow, by our tests, and can be under half the real one."]}, "run_times": {"this_property": ["Our DFT code, r²SCAN single point, 2 runs (12 atoms): 14 s (36 k-points) and 24 s (135 k-points) on 4 vCPUs (AMD EPYC).", "Our DFT code, r²SCAN single point with band energies, 2 runs (12 atoms, 80 k-points): 9 s (bands at 69 k-points) and 15 s (bands at 157 k-points) on 16 vCPUs (AMD EPYC).", "Our DFT code, HSE06 single point with band energies (12 atoms, 60 k-points, bands at 4 k-points): 2.8 min on 16 vCPUs (AMD EPYC).", "Our DFT code, r²SCAN single point with band energies (12 atoms, 81 k-points, bands at 4 k-points): 12 s on 4 vCPUs (AMD EPYC).", "Our DFT code, r²SCAN DFPT Γ-point phonons, permittivity and Born charges with their ground state (12 atoms, 80 k-points, 320-point k-mesh for the density and further k-points of its own for the field's response): 2.5 min on 16 vCPUs (AMD EPYC).", "pydefect, finite-size charge corrections, 14 runs: 2 to 3 s each on 4 vCPUs, summing to 41 s.", "Its runs, timed or not, include those on the perfect crystal, and any on an element, but not those behind its hull of competing phases."]}}